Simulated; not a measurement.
{"formula": "SrClF", "space_group": "P4/nmm", "property": "point defect", "of": {"defect": "interstitial Sr"}, "method": {"name": "HSE06 supercell at one k-point, with the atoms held where r²SCAN left them after a search in PBEsol, and corrected for its size", "program": "VASP 6.6.1, with our DFT code for the band gap and the permittivities, and pydefect 0.10.1 for the correction"}, "notes": ["Each charge's spin was chosen at a k-point that splits degenerate levels, and in PBEsol unless another came close there, so a higher one may be the true one. Only its likeliest places were calculated, so a lower one may have been missed. Only the nearest neighbours are listed, so longer bonds may be left out.", "The remaining notes are on the crystal's structure and ground state.", "The gap of a halide in r²SCAN is typically 25 to 35% too narrow, by our tests."], "caution": "Some of these results are doubtful; see the notes after them.", "structure": {"origin_choice": 2, "cell": {"a": 4.124, "c": 6.98}, "sites": [["Sr", "2c", 0.25, 0.25, 0.2002], ["Cl", "2c", 0.25, 0.25, 0.6453], ["F", "2a", 0.75, 0.25, 0]], "relaxed_in": "r²SCAN", "starting_structure": "a measured one from the Crystallography Open Database"}, "values": {"host_band_gap_eV": 7.37, "stable_charges": [2, 1, 0], "further_charges_may_be_stable": true, "transition_levels": [{"charges": "+2/+1", "above_valence_band_eV": 5.85, "below_conduction_band_eV": 1.52}, {"charges": "+1/0", "above_valence_band_eV": 6.68, "below_conduction_band_eV": 0.69}]}, "ground_state": {"method": "r²SCAN", "program": "our DFT code", "energy_above_hull_meV_per_atom": 0, "magnetic_order": "none"}, "notes_on_the_results": {"notes": ["Charges from +2 to −2 were calculated, in a supercell of 48 atoms whose images lie 10.8 Å apart. There, at one mean-value k-point, away from Γ, VASP relaxed 15 defect structures with PBEsol, and then, with r²SCAN, the best at each charge that the defect held. A relaxation stops, often at its first step in the second functional, once it is predicted to gain under 4 meV more in the first or 8 meV in the second, and that gain is counted. One that runs out of steps may have up to 50 meV left. The size correction (after Kumagai and Oba) uses a static permittivity of 8.1.", "VASP then ran HSE06 on four of the defect's structures and on the perfect cell, with the atoms held. Those are the states that were stable in r²SCAN or might become so, and the hybrid hasn't tested any other charge. The valence-band top is the perfect cell's highest level, moved by r²SCAN's step from its k-point to the true top, and the gap of 7.4 eV is HSE06's by our DFT code.", "The study in r²SCAN has these doubts. A charge more negative than 0 would be unusual for this defect, and isn't counted. Whether a charge more negative than 0 is stable isn't known, since that turns on an energy that this method can't give. The hybrid ran only on its structures, so a level beside a charge of −1 isn't settled here either.", "As the Fermi level rises through the gap, the defect's charge seems to go from +2 to +1, then 0, then −1. (+2/+1) lies 5.85 eV above the valence-band top and 1.52 eV below the conduction-band bottom. (+1/0) lies 6.68 eV above the valence-band top and 0.69 eV below the conduction-band bottom. (0/−1) isn't settled, and came out 7.18 eV above the valence-band top and 0.19 eV below the conduction-band bottom.", "Counting from the valence-band top, the study from r²SCAN's energies, in the same gap, has (+2/+1) at 5.75 eV; (+1/0) at 6.60 eV; (0/−1) at 7.20 eV. Not all of that study's levels are settled.", "At a charge of +2, it has 1 F at 2.42 Å and 4 Cl at 2.61 to 2.74 Å, and one Sr atom has moved 0.9 Å away from it. At a charge of +1, with one unpaired electron and 78% of the atoms' spin on two Sr, it has 1 F at 2.48 Å, 4 Cl at 2.64 to 2.86 Å and 1 Sr at 2.90 Å, and one Sr atom has moved 0.9 Å away from it. At a charge of 0, with two unpaired electrons and 76% of the atoms' spin on two Sr, it has 1 F at 2.47 Å, 4 Cl at 2.69 to 2.92 Å and 1 Sr at 2.78 Å, and one Sr atom has moved 0.8 Å away from it. At a charge of −1, with one unpaired electron and 66% of the atoms' spin on three Sr, it has 1 F at 2.64 Å, 4 Cl at 2.74 to 2.88 Å and 2 Sr at 2.95 to 2.98 Å, and one Cl atom has moved 1.5 Å away from it.", "At a charge of −1 the defect has more electrons than its kind usually holds. The extra electrons may be trapped on the host's atoms beside it, and no run shows whether they would be lower if trapped far away.", "HSE06 often makes so wide a gap too narrow, by a few tenths of an eV or, in the widest, by over 2 eV, so levels may lie further from one edge or both than is given, and one just inside the true gap may be missed."], "on_the_method": {"known_error": "This sort of defect wasn't checked systematically, but donors' levels deeper than 0.1 eV were 0.3 eV from measured ones on average, and anion vacancies' 0.5 eV."}}, "run_times": {"this_property": ["Our DFT code, r²SCAN single point (6 atoms, 72 k-points): 8 s on 4 vCPUs (Intel Xeon).", "Our DFT code, HSE06 single point (6 atoms, 75 k-points): 8 s on 16 vCPUs (Intel Xeon).", "Our DFT code, r²SCAN single point with band energies (6 atoms, 245 k-points, bands at 4 k-points): 9 s on 4 vCPUs (Intel Xeon).", "Our DFT code, r²SCAN DFPT Γ-point phonons, permittivity and Born charges with their ground state (6 atoms, 72 k-points, further k-points of its own for the field's response): 15 s on 4 vCPUs (AMD EPYC).", "pydefect, finite-size charge corrections, 19 runs: 2 to 3 s each on 4 vCPUs (AMD EPYC), summing to 45 s.", "Its runs, timed or not, include those on the perfect crystal, and the semilocal search for the defect's structures."]}}